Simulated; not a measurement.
{"formula": "Ga(SH)S", "space_group": "Pna2_1", "property": "orbital make-up of the electronic states", "method": {"name": "r²SCAN, with Löwdin's projections of the states", "program": "our DFT code", "known_error": "In our tests on 61 crystals, our DFT code and VASP agreed within 0.05 eV on a centre and 1 point on a share nine times in ten, but another choice of orbitals often changes a share by 10 to 60% of itself, and typically moves a centre by 0.1 eV, or by 0.3 for an early metal's d and 0.7 for a metal's p."}, "notes": ["Our DFT code projects the states on free atoms' orbitals, made orthogonal by Löwdin's method, and our own script averages over energy, so counts and shares are approximate.", "A shell's centre is the mean energy of the middle 80% of its filled states, over all its element's atoms, and its marks are the means around their 10% and 90% points. Its count includes its share of the bonds, so a formally empty shell has one too.", "Energies are from the valence-band top, and states are counted down to −12 eV, or −17 for Ga 4s, Ga 4p and S 3p. A shell may have gaps between its marks, so its centre is a mean and needn't be a level. Weight in a distant band can pull a mark far out, and the centre too.", "The shares of the highest filled and the lowest empty state are means over any states that are degenerate with them. Those within 0.3 eV can differ, since a flatter band nearby can outweigh that state.", "The rest of the states lies in shells that aren't named, such as most elements' outer s, or in no orbital, as between the atoms.", "The remaining notes are on the crystal's structure and ground state.", "The gap in r²SCAN is typically 20 to 30% too narrow, by our tests."], "values": {"filled_shells": {"Ga 4s": {"electrons_per_atom": 1.0, "centre_eV": -7.35, "lower_mark_eV": -13.4, "upper_mark_eV": -4.1}, "Ga 4p": {"electrons_per_atom": 1.6, "centre_eV": null, "lower_mark_eV": null, "upper_mark_eV": -1.6}, "H 1s": {"electrons_per_atom": 0.5, "centre_eV": -5.4, "lower_mark_eV": -6.4, "upper_mark_eV": -3.8}, "S 3p": {"electrons_per_atom": 4.6, "centre_eV": -2.52, "lower_mark_eV": -5.8, "upper_mark_eV": -0.4}}, "shares_within_0.3_eV_of_the_valence_band_top_percent": {"S 3p": 95, "Ga 4p": 2, "the rest": 2}, "shares_within_0.3_eV_of_the_conduction_band_bottom_percent": {"S 3p": 35, "Ga 4s": 32, "Ga 4p": 18, "H 1s": 5, "the rest": 11}, "shares_of_the_highest_filled_state_percent": {"S 3p": 96, "Ga 4p": 2, "the rest": 2}, "shares_of_the_lowest_empty_state_percent": {"S 3p": 33, "Ga 4s": 28, "Ga 4p": 21, "H 1s": 7, "the rest": 11}}, "structure": {"cell": {"a": 6.506, "b": 8.02, "c": 5.993}, "sites": [["Ga", "4a", 0.0589, 0.1124, 0], ["H", "4a", 0.1279, 0.6818, 0.165], ["S", "4a", 0.072, 0.1236, 0.3709], ["S", "4a", 0.0941, 0.6371, 0.3802]], "relaxed_in": "r²SCAN", "starting_structure": "a calculated one from the Alexandria database"}, "ground_state": {"method": "r²SCAN", "program": "our DFT code", "energy_above_hull_meV_per_atom": 8, "magnetic_order": "none"}, "notes_on_the_results": {"notes": ["Part of Ga 4p lies far down, among the s bands, which pull its lower mark down to −13.1 eV, and can pull its centre too, which comes out at −5.70 eV, so neither is given as a value."]}, "run_times": {"this_property": ["Our DFT code, r²SCAN single point with density of states (16 atoms, 60 k-points, 630-point k-mesh for the density of states): 23 s on 16 vCPUs (AMD EPYC)."]}}